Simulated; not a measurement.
{"formula": "Hf4Ti2C3P3", "space_group": "C2/c", "property": "electric field gradients and quadrupole couplings", "method": {"name": "r²SCAN", "program": "dft", "known_error": "In our tests on 74 crystals, 83 quadrupole couplings of various elements lay typically 10% from the measured ones, and within 25% four times in five, though small ones can be far off."}, "notes": ["The gradients are for atoms at rest. Vzz is the tensor's principal value of largest size. A coupling is the size of eQVzz/h, for the isotope's tabulated quadrupole moment Q (Stone, IAEA, INDC(NDS)-0833, 2021). A site's number counts its element's sites in the structure's order.", "Spin–orbit coupling is left out, which can move the gradients at and beside Hf. In our tests it moved some heavy elements' by next to nothing, and Bi's in Bi₂Se₃ by over half."], "caution": "Some of these results are doubtful; see the notes after them.", "values": {"sites": {"Hf1": {"Vzz_1e21_V_per_m2": -6.42, "asymmetry": 0.32, "isotope": "177Hf", "quadrupole_coupling_size_MHz": 523, "highest_NQR_line_MHz": 111}, "Hf2": {"Vzz_1e21_V_per_m2": -6.4, "asymmetry": 0.33, "isotope": "177Hf", "quadrupole_coupling_size_MHz": 521, "highest_NQR_line_MHz": 110}, "Ti": {"Vzz_1e21_V_per_m2": 0.51, "asymmetry": 0.62, "Vzz_axis": "at 73° to its shortest bond (to C)", "isotope": "49Ti", "quadrupole_coupling_size_MHz": 3.03, "highest_NQR_line_MHz": 0.623}, "C1": {"Vzz_1e21_V_per_m2": 0.65, "asymmetry": 0.34}, "C2": {"Vzz_1e21_V_per_m2": -0.32, "asymmetry": 0.89}, "P1": {"Vzz_1e21_V_per_m2": 1.85, "asymmetry": 0.14}, "P2": {"Vzz_1e21_V_per_m2": 1.85, "asymmetry": 0.17}}}, "structure": {"cell": {"a": 10.061, "b": 5.806, "c": 12.258, "beta": 105.85}, "sites": [["Hf", "8f", 0.1185, 0.0841, 0.1056], ["Hf", "8f", 0.2152, 0.0827, 0.3944], ["Ti", "8f", 0.0491, 0.4174, 0.9001], ["C", "4c", 0.25, 0.25, 0], ["C", "8f", 0.0818, 0.2546, 0.5], ["P", "4e", 0, 0.8996, 0.25], ["P", "8f", 0.1581, 0.425, 0.2497]], "relaxed_in": "r²SCAN", "starting_structure": "a calculated one from the Open Quantum Materials Database"}, "ground_state": {"method": "r²SCAN", "program": "dft", "energy_above_hull_meV_per_atom": 51, "magnetic_order": "none"}, "notes_on_the_results": {"notes": ["At Hf1, Hf2, C1, C2, P1 and P2, a coarser mesh of k-points may change the gradient by up to a quarter, or by 0.04 × 10²¹ V/m² where it is small.", "Where the asymmetry is near 1, Vzz's sign and axis say little."]}, "run_times": {"this_property": ["r²SCAN single point with electric field gradients, 2 runs (24 atoms): 31 s (288 k-points) and 2.0 min (576 k-points) on 16 vCPUs (Intel Xeon)."]}}